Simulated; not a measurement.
{"formula": "Y2ScN3", "space_group": "P-3m1", "property": "effective masses", "method": {"name": "r²SCAN without spin–orbit coupling or phonons, as the bare bands' conductivity masses, averaged over each edge's carriers at 300 K", "program": "The DFT code and BoltzTraP2 26.3.1"}, "notes": ["A carrier's mass is the harmonic mean over directions.", "The distance to the next band is the least at one k-point, among the states within 0.1 eV of the edge."], "caution": "Some of these results are doubtful; see the notes after them.", "structure": {"cell": {"a": 3.373, "c": 8.256}, "sites": [["Y", "2d", "1/3", "2/3", 0.3266], ["Sc", "1a", 0, 0, 0], ["N", "1b", 0, 0, 0.5], ["N", "2d", "1/3", "2/3", 0.8458]], "relaxed_in": "r²SCAN", "starting_structure": "a calculated one from the Open Quantum Materials Database"}, "values": {"electron_mass_mₑ": 0.23, "electron_masses_by_direction_mₑ": {"in the ab plane": 0.24, "along c": 0.23}, "electron_density_of_states_mass_mₑ": 0.68, "effective_density_of_conduction_states_at_300_K_per_cm3": 1.4e+19, "conduction_bottom_at": "M", "distance_to_the_next_conduction_band_eV": 3.12, "hole_mass_mₑ": 0.53, "hole_masses_by_direction_mₑ": {"in the ab plane": 0.53, "along c": 0.53}, "hole_density_of_states_mass_mₑ": 0.7, "effective_density_of_valence_states_at_300_K_per_cm3": 1.5e+19, "valence_top_at": "Γ", "distance_to_the_next_valence_band_eV": 0.01}, "ground_state": {"method": "r²SCAN", "program": "dft", "energy_above_hull_meV_per_atom": 51, "magnetic_order": "none"}, "notes_on_the_results": {"notes": ["The gap of these bands, 0.46 eV, is well under HSE06's with spin–orbit coupling, 0.98, so a light band's mass is probably too light.", "The remaining notes are on the crystal's structure and ground state.", "In r²SCAN, a gap as narrow as this crystal's is often half the real one, or less."], "on_the_method": {"known_error": "These bands' gap is far from HSE06's, which our tests don't cover, and a light band's mass can then be off by a factor of two or more."}}, "run_times": {"this_property": ["r²SCAN single point with band energies, 6 runs (6 atoms, 243 k-points): from 7 s (bands at 69 k-points) to 14 s (bands at 320 k-points) on 4 vCPUs (AMD EPYC), summing to 58 s.", "BoltzTraP2, band interpolation and Boltzmann transport (6 atoms, 4 bands, 731 irreducible k-points): 33 s on 4 vCPUs (AMD EPYC).", "Together these used 6.1 vCPU-minutes."]}}